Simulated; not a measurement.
{"formula": "BeCdGe2P4", "space_group": "I-4", "property": "point defect", "of": {"defect": "Cd vacancy"}, "method": {"name": "r²SCAN supercell at one k-point, searched from several starting structures in PBEsol, corrected for its size, and set against HSE06's band edges", "program": "VASP 6.6.1, with our DFT code for the band edges and the permittivity, and pydefect 0.10.1 for the correction"}, "notes": ["Charges from +2 to −2 were calculated, in a supercell of 48 atoms whose images lie 10.1 Å apart. There, at one mean-value k-point, away from Γ, VASP relaxed 18 defect structures with PBEsol, and then, with r²SCAN, the best at each charge that the defect held. A relaxation stops, often at its first step in the second functional, once it is predicted to gain under 4 meV more in the first or 8 meV in the second, and that gain is counted. One that runs out of steps may have up to 50 meV left. The size correction (after Kumagai and Oba) uses a static permittivity of 12.0 to 12.4 by axis.", "At a charge of 0 or above, the vacancy's holes can bond the anions around it in many ways. So further starting structures brought those anions together, or moved one towards the empty site. The most promising new structures, if any, were also relaxed in r²SCAN, and count where it finds them clearly lower. A still lower one isn't ruled out.", "The remaining notes are on the crystal's structure and ground state.", "The gap in r²SCAN is typically 20 to 30% too narrow, by our tests."], "caution": "Some of these results are doubtful; see the notes after them.", "values": {"host_band_gap_eV": 1.72, "stable_charges": [1, 0, -2], "further_charges_may_be_stable": true, "transition_levels": [{"charges": "+1/0", "above_valence_band_eV": 0.52, "below_conduction_band_eV": 1.19}, {"charges": "0/-2", "above_valence_band_eV": 0.64, "below_conduction_band_eV": 1.07}], "formation_energy_with_fermi_level_at_valence_band_top_eV": {"+1": 1.69, "0": 2.22, "-2": 3.5}, "formation_energy_with_fermi_level_in_mid_gap_eV": 1.78, "growth_for_these_energies": {"favours_the_defect": "most", "chemical_potentials_from_elements_at_0_K_eV": {"Cd": -0.61}, "in_equilibrium_with": ["the phases into which the crystal would decompose, in its place", "solid CdGeP₂ from the Materials Project", "solid CdP₄ from the Materials Project", "solid GeP from the Materials Project"]}, "opposite_growth": {"chemical_potentials_from_elements_at_0_K_eV": {"Cd": -0.04}, "in_equilibrium_with": ["the phases into which the crystal would decompose, in its place", "elemental Ge", "solid CdGeP₂ from the Materials Project", "solid Cd₃P₂ from the Materials Project"], "adds_to_formation_energy_eV": 0.57}, "unpaired_electrons": {"+1": 1, "0": 0, "-2": 0}, "capture_of_a_carrier": {"charge_before": 1, "captures": "electron", "zero_phonon_line_eV": 1.19, "relaxation_energy_eV": 0.23, "mean_phonon_energy_meV": 28, "huang_rhys_factor": 8.0, "classical_barrier_to_nonradiative_capture_eV": 1.04, "emission_peak_if_radiative_eV": 0.97, "emission_width_at_300_K_eV": 0.27}}, "structure": {"cell": {"a": 5.444, "c": 10.735}, "sites": [["Be", "2a", 0, 0, 0], ["Cd", "2c", 0, 0.5, 0.25], ["Ge", "2b", 0, 0, 0.5], ["Ge", "2d", 0, 0.5, 0.75], ["P", "8g", 0.2247, 0.2538, 0.8854]], "relaxed_in": "r²SCAN", "starting_structure": "a calculated one from the Open Quantum Materials Database"}, "ground_state": {"method": "r²SCAN", "program": "our DFT code", "energy_above_hull_meV_per_atom": 44, "magnetic_order": "none"}, "notes_on_the_results": {"notes": ["Aligned by the mean electrostatic potential, HSE06's valence-band top lies 0.28 eV below r²SCAN's, and its conduction-band bottom 0.18 eV above r²SCAN's, whose gap is 1.26 eV with the supercell's settings. Unless it is said below, a deep level stays put while those edges move, so its depth changes by that edge's shift.", "The level (0/−2) takes more than one electron at once (negative U), and there the charge −1 lies 0.50 eV higher by a hydrogen-like estimate.", "At a charge of −2, its 4 nearest P (at first 2.50 Å away) move about 0.25 Å inwards. At a charge of 0, one P atom nearby moves 2.4 Å, into the empty site, and then has 3 P at 2.30 Å. At a charge of +1, with one unpaired electron and 44% of the atoms' spin on two Ge, one P atom nearby moves 2.4 Å, into the empty site, and then has 3 P at 2.29 Å.", "These energies put the crystal 44 meV per atom above its competing phases of other formulas, so it is taken as level with them, which narrows the chemical potentials' range or fixes them.", "At a charge of +1 the defect can capture an electron from the conduction-band bottom, which frees 1.19 eV. The atoms then move, by 2.6 amu^½ Å in mass-weighted distance, and give 0.23 eV to phonons, so the emission peaks at 0.97 eV. Of that relaxation, 0.02 eV is the correction for the cell's size, mostly for the ions' polarisation beyond it. The motion and its forces are only those within the cell. By the forces that set off that motion, the phonons' mean energy is 28 meV, and so the Huang–Rhys factor is 8.0. That makes the band 0.19 eV wide at half its height in the cold, and 0.27 eV at 300 K. The two states' parabolas cross 1.0 eV up, which is the classical barrier to capture without light. Any error in HSE06's gap passes into these energies. Stiff modes rule the phonons' mean energy, so the Huang–Rhys factor is a lower bound. In our tests in GaN, this method's emission peaks were 0.15 to 0.9 eV too low.", "With the Fermi level at the valence-band top, Ge on Cd's site and a distant vacancy of Ge together cost 1.4 eV less, so there this vacancy may turn into such a pair.", "These numbers aren't settled, and are only for information. With the Fermi level at the valence-band top, the formation energy came out at 2.04 eV at a charge of +2.", "At a charge of 0 and +1 it has in effect become P on Cd's site beside a vacancy of P. No barrier to that change was calculated, so a plain vacancy may persist, with other levels. Only the nearest neighbours are listed, so longer bonds may be left out."], "on_the_method": {"known_error": "This sort of defect wasn't checked systematically, but donors' levels deeper than 0.1 eV were 0.4 eV from measured ones on average, and anion vacancies' 0.6 eV; formation energies were 0.5 eV off for Schottky and Frenkel pairs, nearly all in halides, and a like calculation of neutral oxygen vacancies was 0.8 eV off."}}, "run_times": {"this_property": ["Our DFT code, r²SCAN single point (8 atoms, 75 k-points): 9 s on 4 vCPUs (Intel Xeon Platinum 8259CL).", "Our DFT code, HSE06 single point with band energies (8 atoms, 5×5×5 k-mesh, bands at 4 k-points): 77 s on 16 vCPUs (Intel Xeon).", "Our DFT code, r²SCAN single point with band energies (8 atoms, 128 k-points, bands at 4 k-points): 9 s on 4 vCPUs (Intel Xeon).", "Our DFT code, r²SCAN DFPT Γ-point phonons, permittivity and Born charges with their ground state (8 atoms, 5×5×5 k-mesh, further k-points of its own for the field's response): 23 s on 16 vCPUs (AMD EPYC).", "pydefect, finite-size charge corrections, 15 runs: 1 to 3 s each on 4 vCPUs (AMD EPYC), summing to 32 s.", "Its runs, timed or not, include those on the perfect crystal, and any on an element, but not those behind its hull of competing phases."]}}